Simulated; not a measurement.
{"formula": "VAl3", "space_group": "I4/mmm", "property": "electric field gradients and quadrupole couplings", "method": {"name": "r²SCAN", "program": "dft", "known_error": "In our tests on 74 crystals, 83 quadrupole couplings of various elements lay typically 10% from the measured ones, and within 25% four times in five, though small ones can be far off."}, "notes": ["The gradients are for atoms at rest. Vzz is the tensor's principal value of largest size. A coupling is the size of eQVzz/h, for the isotope's tabulated quadrupole moment Q (Stone, IAEA, INDC(NDS)-0833, 2021). A site's number counts its element's sites in the structure's order."], "caution": "Some of these results are doubtful; see the notes after them.", "values": {"sites": {"V": {"Vzz_1e21_V_per_m2": -4.37, "asymmetry": 0.0, "isotope": "51V", "quadrupole_coupling_size_MHz": 5.49, "highest_NQR_line_MHz": 1.18}, "Al1": {"Vzz_1e21_V_per_m2": 3.33, "asymmetry": 0.0, "Vzz_axis": "along c", "isotope": "27Al", "quadrupole_coupling_size_MHz": 11.8, "highest_NQR_line_MHz": 3.54}, "Al2": {"Vzz_1e21_V_per_m2": -0.86, "asymmetry": 0.0, "Vzz_axis": "along c", "isotope": "27Al", "quadrupole_coupling_size_MHz": 3.05, "highest_NQR_line_MHz": 0.916}}}, "structure": {"cell": {"a": 3.744, "c": 8.24}, "sites": [["V", "2a", 0, 0, 0], ["Al", "2b", 0, 0, 0.5], ["Al", "4d", 0, 0.5, 0.25]], "relaxed_in": "r²SCAN", "starting_structure": "a calculated one from the Materials Project"}, "ground_state": {"method": "r²SCAN", "program": "dft", "energy_above_hull_meV_per_atom": 0, "magnetic_order": "none"}, "notes_on_the_results": {"notes": ["By Löwdin's projections, Al1's p orbital along the axis of Vzz holds 0.58 electrons, and the two across it 0.78 each on average; Al2's p orbital along the axis of Vzz holds 0.84 electrons, and the two across it 0.74 each on average. These counts move charge from anions to cations, so they compare only between sites with like neighbours, and to about 0.03 electron. They can explain a change of tens of percent in a gradient, but no smaller one.", "At V, a coarser mesh of k-points may change the gradient by up to a quarter, or by 0.04 × 10²¹ V/m² where it is small.", "The remaining notes are on the crystal's structure and ground state.", "The ground state's bands, in r²SCAN, touch or overlap only slightly, and that functional can close a real gap."]}, "run_times": {"this_property": ["r²SCAN single point with electric field gradients (4 atoms, 18,000 k-points): 14 s on 16 vCPUs (AMD EPYC).", "r²SCAN single point with electric field gradients (4 atoms, 6,912 k-points): 8 s on 4 vCPUs (Intel Xeon).", "r²SCAN single point (4 atoms, 3,888 k-points): 6 s on 4 vCPUs (AMD EPYC).", "Together these used 4.7 vCPU-minutes."]}}